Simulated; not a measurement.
{"formula": "MgGeP2", "space_group": "I-42d", "property": "doping limits", "method": {"name": "r²SCAN supercells of the charged native defects, at one k-point, corrected for their size, and set against HSE06's band edges", "program": "VASP 6.6.1, with our DFT code for the band edges and the permittivity, and pydefect 0.10.1 for the correction", "known_error": "Where two crystals' limits differed by 0.75 eV or more, the one with the lower value had reached the higher measured carrier density in 26 of 26 p-type pairs, mostly against three oxides, and 36 of 47 n-type ones, and in wide gaps the limits can be too hopeful by 0.7 eV or more."}, "notes": ["The limits are from vacancies of Mg, Ge and P; interstitial Mg, Ge and P; the antisites P on Mg, P on Ge, Mg on P, Ge on Mg, Mg on Ge and Ge on P. Net charges are in brackets, with any spin. With its electrons paired, each is taken at its usual charges, or, if it has none, at growing charges of both signs, up to one that is too great for it, and beyond 4 only as far as its ions' full charges lead. Unpaired electrons are tried where one of those states has a level for them. A listed state needn't be the defect's stable one anywhere in the gap, and at a high charge may include carriers that the host traps beside it. The supercell has 48 atoms, and its images lie 10.5 Å apart. There, at one mean-value k-point, away from Γ, VASP relaxed 65 defect structures with PBEsol, and then, with r²SCAN, each defect's best at each charge that it held. A relaxation stops, often at its first step in the second functional, once it is predicted to gain under 4 meV more in the first or 8 meV in the second, and that gain is counted. One that runs out of steps may have up to 50 meV left. The size correction (after Kumagai and Oba) uses a static permittivity of 10.4 to 11.0 by axis.", "A limit is the Fermi level at which the first of these native defects costs nothing, and says nothing of whether a dopant dissolves or is shallow.", "The remaining notes are on the crystal's structure and ground state.", "The gap in r²SCAN is typically 20 to 30% too narrow, by our tests."], "values": {"host_band_gap_eV": 2.11, "p_type_limit_above_valence_band_eV": 0.38, "n_type_limit_below_conduction_band_eV": 0.18, "growth_for_these_limits": "the only one that competing phases leave"}, "structure": {"cell": {"a": 5.765, "c": 10.616}, "sites": [["Mg", "4a", 0, 0, 0], ["Ge", "4b", 0, 0, 0.5], ["P", "8d", 0.2804, 0.25, 0.125]], "relaxed_in": "r²SCAN", "starting_structure": "a calculated one from the Materials Project"}, "ground_state": {"method": "r²SCAN", "program": "our DFT code", "energy_above_hull_meV_per_atom": 4, "magnetic_order": "none"}, "notes_on_the_results": {"notes": ["Aligned by the mean electrostatic potential, HSE06's valence-band top lies 0.28 eV below r²SCAN's, and its conduction-band bottom 0.09 eV above r²SCAN's, whose gap is 1.74 eV with the supercell's settings. The chemical potentials are bounded by the crystal's competing phases, calculated in our DFT code with r²SCAN at 0 K. Any lower form of its own formula is ignored. These energies put the crystal 4 meV per atom above its competing phases of other formulas, which is within the functional's error, so it is taken as level with them, which narrows the chemical potentials' range or fixes them.", "p-type limit: 0.38 eV, counted from the valence-band top into the gap. With the Fermi level there, Ge on Mg (2+) costs nothing. This is with chemical potentials, counted from the elements at 0 K, of −1.25 eV for Mg, 0.00 eV for Ge and −0.19 eV for P, in equilibrium with elemental Ge, solid Mg₃P₂ from the Materials Project and solid MgP₄ from the Materials Project.", "In that growth, with the Fermi level at the valence-band top, the formation energies, in the order in which the donors would pin it, are −0.76 eV for Ge on Mg (2+), −0.10 eV for P on Ge (+), 0.13 eV for interstitial Mg (2+), 0.68 eV for P on Mg (3+), 0.27 eV for Ge on Mg (+, spin 1/2), 0.83 eV for P on Mg (2+, spin 1/2), 1.40 eV for the P vacancy (3+), 2.06 eV for interstitial Ge (4+), 1.57 eV for interstitial Ge (3+, spin 1/2), 1.59 eV for interstitial P (3+), 1.95 eV for Mg on P (3+), 1.35 eV for interstitial Ge (2+), 2.73 eV for interstitial P (4+, spin 1/2), 2.75 eV for Mg on P (4+, spin 1/2), 1.46 eV for the P vacancy (2+, spin 1/2), 3.76 eV for Mg on P (5+), 1.90 eV for Mg on P (2+, spin 1/2), 2.14 eV for interstitial P (2+, spin 1/2), 1.26 eV for P on Mg (+), 1.49 eV for the P vacancy (+), 1.71 eV for interstitial P (+), 1.71 eV for interstitial Mg (+, spin 1/2), 2.19 eV for Mg on P (+) and 2.39 eV for interstitial Ge (+, spin 1/2). Where a defect costs more at a greater charge, by these energies it never takes that charge with the Fermi level in the gap. Ge on Mg (2+) has 4 P at 2.42 Å, where Mg had 4 P at 2.54 Å.", "n-type limit: 0.18 eV, counted from the conduction-band bottom into the gap. With the Fermi level there, Mg on Ge (2−) costs nothing. By HSE06's edges that is too near the edge to tell whether n-type doping is hindered. This is in the same growth.", "In that growth, with the Fermi level at the conduction-band bottom, the formation energies, in the order in which the acceptors would pin it, are −0.36 eV for Mg on Ge (2−), 0.28 eV for the Mg vacancy (2−), 0.48 eV for Ge on P (−), 2.23 eV for the Ge vacancy (4−), 2.21 eV for the Ge vacancy (3−, spin 1/2), 2.21 eV for the P vacancy (3−), 1.51 eV for the P vacancy (2−, spin 1/2), 2.48 eV for interstitial P (3−), 1.99 eV for interstitial P (2−, spin 1/2), 1.21 eV for the P vacancy (−), 1.22 eV for Mg on Ge (−, spin 1/2), 1.44 eV for the Mg vacancy (−, spin 1/2), 4.43 eV for Mg on P (3−), 1.53 eV for interstitial P (−), 3.78 eV for Mg on P (2−, spin 1/2) and 3.47 eV for Mg on P (−). Where a defect costs more at a greater charge, by these energies it never takes that charge with the Fermi level in the gap. Mg on Ge (2−) has 4 P at 2.47 Å, where Ge had 4 P at 2.33 Å.", "A hole or an electron in a wide orbital that is made of a band's own states is taken to move with that band's edge from r²SCAN to HSE06. The formation energies above include that change, which is 0.28 eV for interstitial P (2+, spin 1/2), 0.28 eV for interstitial P (4+, spin 1/2), 0.09 eV for interstitial Mg (+, spin 1/2), 0.18 eV for the P vacancy (3−), 0.09 eV for the P vacancy (2−, spin 1/2), 0.09 eV for interstitial P (2−, spin 1/2), 0.18 eV for Mg on P (3−), 0.09 eV for Mg on P (2−, spin 1/2) and 0.28 eV for Mg on Ge (−, spin 1/2)."]}, "run_times": {"this_property": ["Our DFT code, r²SCAN single point (8 atoms, 75 k-points): 6 s on 4 vCPUs (AMD EPYC).", "Our DFT code, HSE06 single point with band energies (8 atoms, 75 k-points, bands at 2 k-points): 31 s on 16 vCPUs (AMD EPYC).", "Our DFT code, r²SCAN single point with band energies (8 atoms, 5×5×5 k-mesh, bands at 4 k-points): 6 s on 4 vCPUs (AMD EPYC).", "Our DFT code, r²SCAN DFPT Γ-point phonons, permittivity and Born charges with their ground state (8 atoms, 5×5×5 k-mesh, further k-points of its own for the field's response): 55 s on 4 vCPUs (AMD EPYC 9R45).", "pydefect, finite-size charge corrections, 105 runs: 2 to 3 s each on 4 vCPUs, summing to 3.8 min.", "Its runs, timed or not, include those on the perfect crystal, and any on an element, but not those behind its hull of competing phases."]}}